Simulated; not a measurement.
{"formula": "Rb2Fe(SO4)2·6H2O", "space_group": "P2_1/c", "property": "magnetic ordering temperature, exchange couplings and magnons", "method": {"name": "r²SCAN+U (U = 2.5 eV on Fe) fit to collinear orders' energies, with a classical Monte Carlo", "program": "The DFT code and UppASD 6.0.2", "known_error": "On oxides and fluorides with a U it was mostly too low, and came within a quarter of the measured ordering temperature for 7 of 9 in our first test but only 1 of 11 in a second, where it gave 0.1 to 2 times the measured one, and it was far too high for a ferromagnetic iodide."}, "notes": ["These values belong to the calculated collinear order, which may well not be the real one, and another order would have others.", "The couplings are from the energies of collinear orders, with the relaxed crystal held. 13 runs were made, in cells of up to 124 atoms. The k-meshes have 6 to 12 points.", "The model leaves out anisotropy, which can hold a collinear order against a small gain.", "The Curie–Weiss temperature is much rougher than an ordering temperature, and can have the wrong sign where couplings compete.", "A coupling's neighbours are the number of such pairs that an atom of its first site has, on average.", "With the same couplings, quantum spins S would have mean-field and Curie–Weiss temperatures (S + 1)/S times as large as these classical ones.", "With a U the couplings and magnons may still be too strong. Classical spins order too low, which can hide that in the temperature.", "The remaining notes are on the crystal's structure and ground state.", "In our tests on oxides, the gap in r²SCAN with a U missed measured ones by 0.5 eV on average, and was about as often too wide as too narrow.", "r²SCAN+U can choose the wrong magnetic order, or give one to a crystal that really has none."], "caution": "Some of these results are doubtful; see the notes after them.", "structure": {"cell": {"a": 6.276, "b": 12.413, "c": 9.172, "beta": 105.29}, "sites": [["Rb", "4e", 0.3458, 0.1507, 0.63], ["Fe", "2a", 0, 0, 0], ["H", "4e", 0.0135, 0.6891, 0.6529], ["H", "4e", 0.0786, 0.5996, 0.7778], ["H", "4e", 0.0952, 0.1282, 0.2485], ["H", "4e", 0.3233, 0.097, 0.2166], ["H", "4e", 0.3249, 0.6449, 0.5273], ["H", "4e", 0.3375, 0.5631, 0.3999], ["S", "4e", 0.2712, 0.6377, 0.097], ["O", "4e", 0.0164, 0.1142, 0.8242], ["O", "4e", 0.0576, 0.6749, 0.1208], ["O", "4e", 0.17, 0.1182, 0.1685], ["O", "4e", 0.2332, 0.5726, 0.9577], ["O", "4e", 0.2985, 0.5689, 0.4967], ["O", "4e", 0.3905, 0.57, 0.2271], ["O", "4e", 0.4118, 0.7322, 0.0877]], "relaxed_in": "r²SCAN+U (U = 2.5 eV on Fe)", "starting_structure": "a measured one from the Crystallography Open Database"}, "values": {"curie_temperature_K": null, "mean_field_temperature_K": null, "curie_weiss_temperature_K": 0.046, "model_keeps_the_order": false, "magnon_bandwidth_meV": null, "mean_spins_with_what_they_induce_μB": {"Fe": 4.0}, "chief_couplings": [{"pair": "Fe–Fe", "distance_Å": 6.28, "neighbours": 2, "J_meV": 0.01}, {"pair": "Fe–Fe", "distance_Å": 7.72, "neighbours": 4, "J_meV": 0.0}, {"pair": "Fe–Fe", "distance_Å": 9.15, "neighbours": 4, "J_meV": 0.0}, {"pair": "Fe–Fe", "distance_Å": 9.17, "neighbours": 2, "J_meV": 0.0}]}, "ground_state": {"method": "r²SCAN+U", "program": "dft", "energy_above_hull_meV_per_atom": 0, "magnetic_order": "ferromagnetic", "kind_of_order_is_decided_in_this_method": false}, "notes_on_the_results": {"notes": ["They are fitted to E = −Σ J e·e over pairs of unit vectors, so a positive J favours parallel spins. There are 4 couplings, out to 9.2 Å, which take in those of longer bonds. The fit misses the energies by 0.00 meV per spin, where those energies span 0.04 meV per spin.", "All of one atom's couplings add up to: Fe +0.01 meV.", "Cooled in UppASD, the model ends in another collinear order, 0.01 meV per spin below this order. That gain is 71.7% of the cooled state's energy. In that state the Fe–Fe pairs at 7.72 Å that are parallel in this order have a mean cosine of −1.00, and the Fe–Fe pairs at 9.15 Å that are parallel in this order have a mean cosine of −1.00.", "In a classical Monte Carlo (UppASD) the cooled state orders at 0.10 K, against 0.16 K in mean field. Since that state isn't the collinear order that was calculated, neither of its temperatures is given as a value.", "The remaining notes are on the crystal's structure and ground state.", "The magnetic order is undecided, since the lowest states are too close to rank with confidence."]}, "run_times": {"this_property": ["r²SCAN+U single point, 13 runs (spin-polarised): from 16 s (62 atoms, 12 k-points) to 41 s (124 atoms, 9 k-points) on 16 vCPUs (AMD EPYC), summing to 7.0 min.", "UppASD, classical Heisenberg Monte Carlo temperature scan with the model's ground state (2 spins and 12 couplings per cell, supercells of some thousands of spins): 22 s on 16 vCPUs (Intel Xeon).", "Together these used 2.0 vCPU-hours."]}}